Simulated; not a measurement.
{"formula": "Fe2TiO5", "space_group": "C2/c", "property": "quasiparticle band gap", "method": {"name": "G₀W₀ from r²SCAN, without phonons or spin–orbit coupling, but for the values that name the coupling", "program": "VASP 6.6.1", "known_error": "In our tests on 16 magnetic insulators of 3d metals, G₀W₀ from r²SCAN missed the measured gap, mostly an optical one, by 0.35 eV on average and by 1.1 at worst, and was usually too narrow."}, "notes": ["The d orbitals of Fe are filled as in the ground state, but neither r²SCAN nor G₀W₀ has a U.", "Whether the gap is direct is judged in the zone of the magnetic cell, which is twice as large as the crystal's primitive cell and folds its bands.", "Excitations within a partly filled d shell can absorb light far below this gap.", "VASP gives the quasiparticle levels, in the ground state's magnetic order, and our own scripts extrapolate them in k-points and basis and interpolate them between k-points.", "The remaining notes are on the crystal's structure and ground state.", "A real form can lie above another if it is made at high pressure or temperature. DFT can also misrank two forms, as r²SCAN puts rutile above anatase, and hcp Co above bcc.", "r²SCAN+U can choose the wrong magnetic order, or give one to a crystal that really has none."], "caution": "Some of these results are doubtful; see the notes after them.", "values": {"band_gap_eV": 2.68, "gap_type": "indirect, but nearly direct", "least_direct_gap_eV": 2.73, "numerical_error_eV": 0.18, "band_gap_with_spin_orbit_eV": 2.68, "band_gap_in_r²SCAN_eV": 1.73, "quasiparticle_weight_at_valence_top": 0.71, "quasiparticle_weight_at_conduction_bottom": 0.66}, "measured": ["Measured on Fe2TiO5 (Cmcm): band gap 2.1 eV.", "Measured on Fe2TiO5 (Cmcm): band gap 2.2 eV.", "Measured on Fe2TiO5 (Cmcm): band gap 2.18 eV.", "Measured on TiFe2O5 (alloy, Cmcm): smallest direct gap 2.16 eV (diffuse reflectance)."], "structure": {"cell": {"a": 10.143, "b": 5.028, "c": 7.053, "beta": 111.07}, "sites": [["Fe", "8f", 0.1353, 0.4954, 0.2282], ["Ti", "4a", 0, 0, 0], ["O", "4e", 0, 0.8135, 0.25], ["O", "8f", 0.0823, 0.3333, 0.4505], ["O", "8f", 0.1849, 0.1523, 0.1503]], "relaxed_in": "r²SCAN+U (U = 2.5 eV on Fe and 1.4 eV on Ti)", "starting_structure": "a calculated one from the Materials Project"}, "ground_state": {"method": "r²SCAN+U", "program": "our DFT code", "energy_above_hull_meV_per_atom": 32, "band_gap_eV": 2.49, "magnetic_order": "antiferromagnetic"}, "notes_on_the_results": {"notes": ["Other k-points, in another valley or along a flat band, lie so near an edge in energy that whether the gap is direct is too close to tell.", "By their charge within the atoms' spheres, at the nearest k-points that were calculated, the states at the top are 52% O p and 34% Fe d, and those at the bottom 58% Fe d, 18% Ti d and 10% O p. In these runs r²SCAN's own gap is 1.73 eV. The electrons' permittivity ε∞, in the RPA on r²SCAN's orbitals, is 7.4 on the finest mesh. The quasiparticles' weights Z are 0.71 at the top and 0.66 at the bottom.", "Convergence: meshes of 8 and 12 k-points, with the screening and the empty bands cut off at 100 eV, put the two edge states 2.93 eV apart. Extrapolating the mesh changes that by +0.01 eV, and extrapolating the basis by −0.25 eV. These steps are numerical, and only their sum is G₀W₀'s gap. The basis's effect was found on a coarse mesh, in the chemical cell with parallel spins, with cutoffs of up to 340 eV, and carried to these states by a fit on their orbitals. The gap's numerical error is about ±0.18 eV, mostly from the basis.", "With spin–orbit coupling and the spins along c, the gap is 2.68 eV. The shifts are those of like states in PBEsol+U, at the edges' k-points and others near them in energy. They are found in a fixed potential, so any reordering of the d orbitals is left out. Self-consistent r²SCAN+U was tried first, but didn't finish, or didn't reach this state or find its like levels.", "The remaining notes are on the crystal's structure and ground state.", "Another structure of this formula, one from the Materials Project in space group Cmc2_1, lies 13 meV per atom below the crystal."]}, "run_times": {"this_property": ["Our DFT code, r²SCAN+U single point with band energies (32 atoms, 120 k-points, bands at 3 k-points, spin-polarised): 26 s on 16 vCPUs (AMD EPYC)."]}}